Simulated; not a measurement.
{"defect": "a vacancy of O", "place": "1.7 Å into the amorphous Hf₀.₅Zr₀.₅O₂ from interface 2, the first interface of SiO₂ with Hf₀.₅Zr₀.₅O₂", "stack": "Hf₀.₅Zr₀.₅O₂/SiO₂ on Si(001)", "series": ["the O vacancy in a stack of Hf₀.₅Zr₀.₅O₂/SiO₂ on Si(001), by its depth at interface 2, the first interface of SiO₂ with Hf₀.₅Zr₀.₅O₂"], "model": "The clean cell has 289 atoms and is 10.9 × 10.9 Å in the plane. It repeats 16 Å of Si, 6 Å of amorphous SiO₂, 10 Å of amorphous Hf₀.₅Zr₀.₅O₂ and 6 Å of amorphous SiO₂, with no vacuum. The cell is a periodic stack of 16 Å of Si(001), at its own r²SCAN lattice in the plane, and 10 Å of amorphous Hf₀.₅Zr₀.₅O₂, of about 7.5 g/cm³, with 6 Å of amorphous SiO₂ between them on each side. The channel's two faces have 24 Si–O and 4 Si–H bonds, and 2 Si–Si between their own atoms. The film has just enough oxygen to close every shell. The learned potentials NEP89 and PET-MAD melted the film and cooled it over about 160 ps, with restraints that kept the faces' chosen bonds, the layers and a small dipole, and kept it from crystallising. It was chosen from several such quenches for a clean gap and a weak field in the channel, in r²SCAN, as HfO₂/SiO₂ on Si(001), whose elements were then changed. r²SCAN made and undid 12 defects in it, to let it settle, and relaxed its atoms and its period. A real interface has many local structures, and this is only one model.", "method": "Plane-wave PAW DFT in our DFT code, with waves that fade out about a cutoff of 510 eV and end at 561, the one k-point (¼, ¼, ¼) and 0.01 eV of Gaussian smearing. The meta-GGA r²SCAN and the screened hybrid HSE06 each relaxed all the atoms, at a fixed lattice. The learned potential PET-MAD, which knows no charge, relaxed 34 starts near this site and proposed 5 forms. Rough neutral single points, and then the relaxed states' orbitals, suggested which charges could be stable with the Fermi level between about -1.6 and 2.7 eV on HSE06's scale below. No charge past ±4 was tried, nor past ±2 in a cell that differs from the clean one only by an O atom or an added H. r²SCAN relaxed the likeliest forms, and some that were built by rule, with the charge +2, +1 or 0. In each charge that it held, it also relaxed any new form among the lowest two that another learned potential found from those forms and 32 or more distortions. That search had two rounds, whose starts and forms are counted together, repeats included. The second had more and other distortions, and handed up to twice as many forms to r²SCAN. HSE06 relaxed the lowest of them and further starts, with the charge +2, +1, 0 or −1. Each charge's lowest state was then solved again, in every functional, with a free spin and a search for lower electronic states. A charge counts only if it stays at the defect. Its periodic images are removed by this study's own solution of Komsa and Pasquarello's model, with a Gaussian charge and a fitted dipole between layers of calculated permittivity, lined up at the far atoms. As a check, HSE06 relaxed each state again in a cell of twice the area, without that search. A layer's band edges are calculated apart, in the same functional on a k-mesh, and lined up by the potential at its inner atoms. They are the bulk material's, and lack a thin layer's confinement, though a monolayer's are those of the lone sheet. A crystal's have r²SCAN's shift from spin–orbit coupling, which nothing else has, and a glass's lie in the tails of its bands. No energy has vibrations or temperature.", "known_errors": "Against 10 measured levels of dangling bonds at Si and SiC under SiO₂, HSE06 was 0.58 eV off on average (28% of the gap). That failed our check, as it did no better between like cases than predicting no change. On Si its +1/0 levels were on average 0.31 eV too low (28%), and its 0/−1 levels 0.13 eV too high (12%). On SiC those of a C adatom over a second-layer C, which may not be the measured centre, were 2.01 eV too high (62%). Against 46 measured levels of main-group defects in bulk crystals, placed in the middle of such stacks' channels, HSE06 gave a value for 43, and was 0.13 eV off on average (7% of the gap). That missed our marks, but beat predicting no change between like cases. Against 24 measured levels of transition metals placed likewise, HSE06 was 0.18 eV off on average (13% of the gap). That passed our check. Against 9 measured levels in insulators, which are less surely assigned, HSE06 gave a value for 7, and was 0.54 eV off on average (8% of the insulator's calculated gap), mostly too low. That missed our marks, but beat predicting no change between like cases. Against 36 measured valence offsets at insulators, HSE06 was 0.73 eV off on average (36% of their size), mostly too low. That missed our marks, but beat predicting no change between like cases. HSE06's isotropic hyperfine couplings were a median of 22% from 9 measured ones. That missed our marks, but beat predicting no change between like cases. This stack's HSE06 barrier for holes from Si into amorphous SiO₂, as a mean over its interfaces, is 0.60 eV (13%) under the median of 4 laboratories' measurements. This stack's HSE06 barrier for electrons from the valence edge of Si into amorphous SiO₂, as a mean over its interfaces, is 0.63 eV (15%) under the median of 2 laboratories' measurements. A 4×4 k-mesh moved r²SCAN's formation energies of seven defects by up to 0.03 eV (about 1%) in a stack on Si that is 12 Å wide, and a Si vacancy's by 0.18 eV (about 5%) in one of 11 Å. The search for forms had one round unless the method says two, and it can miss a lower one, above all in a glass. After one round, a harder search put some charge over 0.1 eV lower in r²SCAN in 18 of 70 random defects, by 0.55 eV on average (19% of those formation energies) and up to 1.3. After two, a third round did so in 8 of 50 others, by 0.47 eV on average (23% of those formation energies) and up to 1.0. A state with fewer than two unpaired electrons had our DFT code's light search for lower electronic states, and its standard one lowered none of 180 such states. In 139 defects, VASP's r²SCAN levels on the same structures differed by 0.02 eV on average (0.8% of the first layer's HSE06 gap).", "notes": ["A cell of twice the area moves HSE06's energy of charge +2 by +0.26 eV, so the values aren't converged to better than that.", "In a cell of twice the area, charge +2 relaxed to other bonds, which is part of its change there.", "No vacancy was annealed. An ionic glass can close up around an ionised one, so charge +2 may reach lower forms, which would raise its levels. In two bulk cells of amorphous IGZO, anneals gained 0.5 to 0.9 eV, though much of that may have been the glass's own ageing.", "The defect may have further levels in its own layer's wider gap, since a charge whose orbital lies in the bands of Si can't be kept on it here."], "conventions": "Edges, levels and orbitals count from each functional's own valence edge of Si, where that layer comes nearest to the defect. A formation energy has the Fermi level there, and exchanges atoms with O₂ molecules. Atoms keep their numbers in the clean stack. The near atoms' places count from the defect's centre, with z across the layers. Each is at its periodic image nearest that, so a bond may cross the cell's edge. An IAO charge is an atom's charge in our DFT code's intrinsic atomic orbitals. A distortion includes any shift of whole layers against each other, which so small a cell can exaggerate.", "the_site_in_the_clean_stack_in_HSE06": {"atoms": [{"atom": "O231", "bonds_angstrom": ["Hf 1.979", "Hf 2.071", "Hf 2.075"], "bond_angles_degrees": [103.0, 113.0, 140.4], "iao_charge": -0.72}], "distances_between_its_neighbours_angstrom": [3.25, 3.38, 3.81]}, "band_edges_eV": {"HSE06": {"Si": {"valence": 0.0, "conduction": 1.13}, "amorphous SiO₂": {"valence": -3.47, "conduction": 4.0}, "amorphous Hf₀.₅Zr₀.₅O₂": {"valence": -3.13, "conduction": 2.18}}, "HISS": {"Si": {"valence": 0.0, "conduction": 1.41}, "amorphous SiO₂": {"valence": -3.99, "conduction": 4.55}, "amorphous Hf₀.₅Zr₀.₅O₂": {"valence": -3.56, "conduction": 2.55}}, "TASK": {"Si": {"valence": 0.0, "conduction": 1.0}, "amorphous SiO₂": {"valence": -3.22, "conduction": 5.27}, "amorphous Hf₀.₅Zr₀.₅O₂": {"valence": -2.87, "conduction": 2.13}}, "r²SCAN": {"Si": {"valence": 0.0, "conduction": 0.76}, "amorphous SiO₂": {"valence": -2.88, "conduction": 3.48}, "amorphous Hf₀.₅Zr₀.₅O₂": {"valence": -2.65, "conduction": 1.57}}, "G₀W₀ from HSE06, in the bulk crystal, on HSE06's scale, with no like correction to the defect's levels": {"known_error": "G₀W₀'s edges aren't shown to be better than the hybrids'. It has no vertex terms or vibrations, its gap of Si is 1.41 eV, or 26% over the 1.12 measured at room temperature, and a start from r²SCAN made seven crystals' gaps 6 to 15% narrower.", "Si": {"valence": -0.55, "conduction": 0.86}}}, "lowest held charges as the Fermi level rises through the gap of Si": {"HSE06": ["+2", "0"], "HISS": ["+2", "0"], "TASK": ["+2", "+1", "0"], "r²SCAN": ["+2", "0"]}, "charge_transition_levels": [{"charges": "+2/+1", "eV": {"HSE06": 0.72, "HISS": 0.9, "TASK": 0.38, "r²SCAN": 0.4}, "against Si": {"in the gap": ["HSE06", "HISS", "TASK", "r²SCAN"]}, "in_HSE06": {"both_charges_can_be_the_lowest": false, "mass_weighted_distortion_angstrom_root_u": 9.3, "note": "The two charges differ in their bonds, so the distortion and any relaxation energy include that rebonding, which may have a barrier.", "from the edges of Si, eV": {"over_valence": 0.72, "under_conduction": 0.4}, "from the edges of amorphous SiO₂, eV": {"over_valence": 4.2, "under_conduction": 3.28}, "from the edges of amorphous Hf₀.₅Zr₀.₅O₂, eV": {"over_valence": 3.85, "under_conduction": 1.46}, "eV in a cell of twice the area": 0.53}}, {"charges": "+2/0", "eV": {"HSE06": 0.68, "HISS": 0.86, "TASK": 0.39, "r²SCAN": 0.39}, "against Si": {"in the gap": ["HSE06", "HISS", "TASK", "r²SCAN"]}, "in_HSE06": {"both_charges_can_be_the_lowest": true, "mass_weighted_distortion_angstrom_root_u": 12.6, "note": "The two charges differ in their bonds, so the distortion and any relaxation energy include that rebonding, which may have a barrier.", "from the edges of Si, eV": {"over_valence": 0.68, "under_conduction": 0.44}, "from the edges of amorphous SiO₂, eV": {"over_valence": 4.16, "under_conduction": 3.32}, "from the edges of amorphous Hf₀.₅Zr₀.₅O₂, eV": {"over_valence": 3.81, "under_conduction": 1.5}, "eV in a cell of twice the area": 0.55}}, {"charges": "+1/0", "eV": {"HSE06": 0.64, "HISS": 0.82, "TASK": 0.41, "r²SCAN": 0.38}, "against Si": {"in the gap": ["HSE06", "HISS", "TASK", "r²SCAN"]}, "in_HSE06": {"both_charges_can_be_the_lowest": false, "mass_weighted_distortion_angstrom_root_u": 4.0, "from the edges of Si, eV": {"over_valence": 0.64, "under_conduction": 0.48}, "from the edges of amorphous SiO₂, eV": {"over_valence": 4.12, "under_conduction": 3.36}, "from the edges of amorphous Hf₀.₅Zr₀.₅O₂, eV": {"over_valence": 3.77, "under_conduction": 1.54}, "at the fixed atoms of charge +1": {"vertical_level_eV": 1.5, "relaxation_energy_eV": 0.86}, "eV in a cell of twice the area": 0.57}}], "U = E(q+1) + E(q−1) − 2E(q), in eV, by q": {"+1": {"HSE06": -0.08, "HISS": -0.08, "TASK": 0.03, "r²SCAN": -0.02}}, "charge_states": [{"charge": "+2", "formation_energy_eV": {"HSE06": 4.39, "HISS": 4.42, "r²SCAN": 5.25}, "in_HSE06": {"net_spin_moment_mu_B": 0, "atoms": [{"atom": "Hf239", "bonds_angstrom": {"O241": 1.95, "O256": 2.034, "O215": 2.062, "O132": 2.134, "O273": 2.228, "O121": 2.349}, "iao_charge": 1.6, "iao_charge_in_the_clean_stack": 1.62}, {"atom": "Hf285", "bonds_angstrom": {"O234": 1.972, "O183": 2.007, "O179": 2.043, "O151": 2.049, "O225": 2.141, "O132": 2.37}, "iao_charge": 1.5, "iao_charge_in_the_clean_stack": 1.52}, {"atom": "Hf253", "bonds_angstrom": {"O179": 1.947, "O195": 1.959, "O197": 1.973, "O259": 2.189, "O121": 2.252}, "iao_charge": 1.55, "iao_charge_in_the_clean_stack": 1.56}, {"atom": "Hf150", "bonds_angstrom": {"O247": 1.956, "O248": 1.993, "O246": 2.049, "O218": 2.118, "O178": 2.232}, "iao_charge": 1.63, "iao_charge_in_the_clean_stack": 1.61}, {"atom": "O261", "bonds_angstrom": {"Hf123": 2.052, "Zr287": 2.158, "Hf268": 2.187}, "bond_angles_degrees": [88.7, 106.5, 164.4], "iao_charge": -0.78, "iao_charge_in_the_clean_stack": -0.78}, {"atom": "Zr208", "bonds_angstrom": {"O277": 2.03, "O125": 2.069, "O128": 2.101, "O286": 2.113, "O256": 2.128, "O200": 2.268, "O173": 2.331}, "iao_charge": 1.58, "iao_charge_in_the_clean_stack": 1.59}, {"atom": "O273", "bonds_angstrom": {"Zr274": 2.058, "Zr283": 2.164, "Hf239": 2.228}, "bond_angles_degrees": [99.6, 105.2, 151.6], "iao_charge": -0.83, "iao_charge_in_the_clean_stack": -0.83}], "distances_across_the_defect_angstrom": {"Hf285–Hf253": 3.59, "Hf239–Hf285": 3.81, "Hf239–Hf253": 3.9}, "new_bonds_angstrom": {"O121–Hf239": 2.35, "O190–Zr230": 2.74, "O225–Zr274": 2.65, "O261–Hf268": 2.19}, "broken_bonds_angstrom": {"Hf150–O261": 2.88, "Zr208–O273": 3.27}, "largest_move_of_a_host_atom_angstrom": {"within 5 Å": 0.84, "beyond": 0.6}, "localised_orbitals": [{"eV": 2.17, "spin": "both", "filling": 0.0, "share_on_the_near_atoms": 0.39, "largest_shares": {"Hf239": 0.09, "Zr208": 0.07, "Hf253": 0.07, "Hf182": 0.05}}], "included_correction_for_periodic_images_eV": -0.44, "near_atoms_angstrom": {"Hf239": [1.38, -0.92, -1.03], "O132": [0.98, 1.16, -1.24], "O121": [-0.92, -1.31, -1.25], "O179": [-1.28, 0.98, 1.35], "O273": [1.42, -1.03, 1.19], "Hf253": [-2.23, -0.37, 0.32], "Hf285": [0.19, 2.25, 0.71], "O151": [1.02, 1.31, 2.34], "O259": [-2.32, 0.58, -1.65], "O197": [-1.87, -2.19, 0.98], "O256": [1.15, -2.88, -0.52], "O215": [3.17, -0.12, -0.39], "Si189": [-1.86, -0.73, -2.55], "Zr274": [2.77, 0.41, 1.78], "O183": [-1.23, 3.08, -0.44], "O225": [2.27, 2.51, 0.26], "O149": [-0.37, -1.05, 3.23], "O241": [1.47, -1.25, -2.95], "Zr283": [1.23, -2.13, 3.05], "O195": [-4.15, 0.03, 0.28], "O234": [-0.35, 3.71, 1.92], "Hf268": [-2.19, -2.36, 3.08], "O128": [1.98, -3.8, 2.1], "Zr208": [2.93, -3.76, 0.22], "O286": [4.03, -2.73, -1.26], "O125": [4.25, -2.48, 1.16], "O246": [-2.2, 2.04, 4.43], "O200": [1.73, 5.2, 0.29], "O173": [2.59, -4.7, -1.88], "O218": [-2.73, 4.31, 3.0], "O261": [-2.65, -4.29, 4.01], "Zr287": [-0.86, -4.09, 5.21], "O277": [4.31, -5.24, 0.37], "Hf150": [-2.66, 3.93, 5.08], "Hf123": [-4.31, -5.01, 3.05], "O247": [-4.52, 4.48, 4.84], "O178": [-2.93, 2.85, 7.02], "O248": [-1.61, 5.21, 6.2]}}, "change of HSE06's formation energy in a cell of twice the area, eV": 0.26, "higher_forms_without_the_electronic_search": {"HSE06": [{"eV_higher": 0.07, "net_spin_moment_mu_B": 0, "new_bonds_angstrom": {"Hf239–O286": 2.24}}], "r²SCAN": [{"eV_higher": 0.05, "net_spin_moment_mu_B": 0, "new_bonds_angstrom": {"O121–Hf239": 2.37, "O190–Zr230": 2.77, "O225–Zr274": 2.68}, "broken_bonds_angstrom": {"Zr208–O273": 3.2, "Hf239–O286": 3.13}}]}}, {"charge": "+1", "formation_energy_eV": {"HSE06": 5.12, "HISS": 5.32, "r²SCAN": 5.65}, "in_HSE06": {"net_spin_moment_mu_B": 1, "atoms": [{"atom": "Hf239", "bonds_angstrom": {"O241": 1.975, "O256": 2.061, "O215": 2.101, "O132": 2.154, "O273": 2.351, "O121": 2.405}, "iao_charge": 1.46, "iao_charge_in_the_clean_stack": 1.62}, {"atom": "Hf285", "bonds_angstrom": {"O183": 2.01, "O234": 2.051, "O151": 2.056, "O179": 2.121, "O225": 2.16, "O132": 2.284}, "iao_charge": 1.37, "iao_charge_in_the_clean_stack": 1.52}, {"atom": "Hf253", "bonds_angstrom": {"O197": 1.977, "O179": 1.989, "O195": 1.995, "O259": 2.2, "O121": 2.237}, "iao_charge": 1.44, "iao_charge_in_the_clean_stack": 1.56}, {"atom": "Zr208", "bonds_angstrom": {"O277": 2.063, "O128": 2.105, "O125": 2.108, "O286": 2.115, "O256": 2.147, "O200": 2.261, "O173": 2.368}, "iao_charge": 1.6, "iao_charge_in_the_clean_stack": 1.59}, {"atom": "O273", "bonds_angstrom": {"Zr274": 2.063, "Zr283": 2.066, "Hf239": 2.351}, "bond_angles_degrees": [101.8, 102.4, 154.9], "iao_charge": -0.81, "iao_charge_in_the_clean_stack": -0.83}], "distances_across_the_defect_angstrom": {"Hf285–Hf253": 3.32, "Hf239–Hf285": 3.45, "Hf239–Hf253": 3.65}, "new_bonds_angstrom": {"O121–Hf239": 2.41}, "broken_bonds_angstrom": {"Zr208–O273": 2.89}, "largest_move_of_a_host_atom_angstrom": {"within 5 Å": 0.51, "beyond": 0.3}, "hirshfeld_spins": {"Hf239": 0.29, "Hf285": 0.23, "Hf253": 0.19, "O179": 0.05}, "hyperfine_couplings_MHz": [{"atom": "Hf239", "isotope": "Hf-177", "isotropic": 163.0, "principal_values": [154.5, 156.3, 178.0]}, {"atom": "Hf285", "isotope": "Hf-177", "isotropic": 61.6, "principal_values": [49.8, 56.9, 78.0]}, {"atom": "Hf253", "isotope": "Hf-177", "isotropic": 51.4, "principal_values": [41.8, 45.8, 66.7]}, {"atom": "O132", "isotope": "O-17", "isotropic": -33.7, "principal_values": [-40.8, -30.4, -29.9]}], "localised_orbitals": [{"eV": -0.59, "spin": "up", "filling": 1.0, "share_on_the_near_atoms": 0.9, "largest_shares": {"Hf239": 0.23, "Hf285": 0.17, "Hf253": 0.14, "O179": 0.09}}, {"eV": 1.42, "spin": "down", "filling": 0.0, "share_on_the_near_atoms": 0.85, "largest_shares": {"Hf239": 0.2, "Hf285": 0.18, "Hf253": 0.15, "O179": 0.07}}], "included_correction_for_periodic_images_eV": -0.09, "near_atoms_angstrom": {"Hf239": [1.27, -0.81, -0.93], "O132": [1.05, 1.29, -1.39], "Hf253": [-2.14, -0.25, 0.26], "O121": [-1.03, -1.36, -1.34], "Hf285": [0.18, 2.11, 0.56], "O179": [-1.46, 1.14, 1.5], "O273": [1.66, -1.25, 1.34], "O151": [1.01, 1.23, 2.22], "O197": [-1.82, -2.05, 1.0], "O259": [-2.37, 0.59, -1.76], "O256": [1.08, -2.81, -0.49], "O215": [3.13, -0.08, -0.29], "O183": [-1.25, 3.01, -0.53], "Si189": [-1.94, -0.76, -2.62], "O241": [1.36, -1.19, -2.87], "O149": [-0.26, -1.04, 3.24], "Zr274": [2.83, 0.36, 1.89], "O225": [2.23, 2.66, 0.18], "Zr283": [1.33, -2.19, 3.15], "O234": [-0.29, 3.69, 1.77], "O195": [-4.1, 0.09, 0.26], "Zr208": [2.9, -3.65, 0.29], "O128": [2.02, -3.87, 2.2], "O286": [4.04, -2.66, -1.19], "O125": [4.39, -2.48, 1.21], "O173": [2.56, -4.56, -1.87], "O200": [1.73, 5.3, 0.29], "O277": [4.28, -5.17, 0.37]}}, "change of HSE06's formation energy in a cell of twice the area, eV": 0.06}, {"charge": "0", "formation_energy_eV": {"HSE06": 5.76, "HISS": 6.15, "r²SCAN": 6.03}, "in_HSE06": {"net_spin_moment_mu_B": 0, "atoms": [{"atom": "Hf239", "bonds_angstrom": {"O241": 2.009, "O256": 2.091, "O215": 2.151, "O132": 2.152, "O273": 2.384, "O121": 2.473}, "iao_charge": 1.34, "iao_charge_in_the_clean_stack": 1.62}, {"atom": "Hf285", "bonds_angstrom": {"O183": 2.016, "O151": 2.084, "O179": 2.148, "O234": 2.177, "O225": 2.192, "O132": 2.249}, "iao_charge": 1.24, "iao_charge_in_the_clean_stack": 1.52}, {"atom": "Hf253", "bonds_angstrom": {"O197": 1.985, "O179": 2.027, "O195": 2.089, "O121": 2.209, "O259": 2.231}, "iao_charge": 1.34, "iao_charge_in_the_clean_stack": 1.56}], "distances_across_the_defect_angstrom": {"Hf285–Hf253": 3.15, "Hf239–Hf285": 3.25, "Hf239–Hf253": 3.47}, "new_bonds_angstrom": {"O121–Hf239": 2.47}, "largest_move_of_a_host_atom_angstrom": {"within 5 Å": 0.36, "beyond": 0.24}, "localised_orbitals": [{"eV": -0.06, "spin": "both", "filling": 1.0, "share_on_the_near_atoms": 0.91, "largest_shares": {"Hf239": 0.24, "Hf285": 0.22, "Hf253": 0.19, "O179": 0.06}}], "included_correction_for_periodic_images_eV": 0.0, "near_atoms_angstrom": {"Hf239": [1.21, -0.75, -0.88], "Hf253": [-2.03, -0.22, 0.22], "Hf285": [0.18, 2.01, 0.47], "O132": [1.11, 1.32, -1.46], "O121": [-1.12, -1.42, -1.39], "O179": [-1.5, 1.22, 1.55], "O273": [1.78, -1.34, 1.36], "O151": [1.04, 1.21, 2.19], "O197": [-1.78, -2.03, 1.0], "O256": [1.03, -2.79, -0.46], "O259": [-2.4, 0.58, -1.83], "O215": [3.13, -0.03, -0.24], "O183": [-1.23, 3.01, -0.56], "O241": [1.28, -1.17, -2.84], "O149": [-0.21, -1.03, 3.24], "Si189": [-2.0, -0.79, -2.65], "Zr274": [2.85, 0.37, 1.91], "O225": [2.24, 2.7, 0.16], "O195": [-4.09, 0.17, 0.23], "O234": [-0.28, 3.68, 1.79]}}, "change of HSE06's formation energy in a cell of twice the area, eV": -0.01}], "to_add_to_HSE06's_formation_energies_eV": {"with O from amorphous SiO₂ that is in equilibrium with the element Si": -4.29}, "charges_tried_and_not_held": {"HSE06": {"−1": "an electron lay in the stack's own empty states, wholly or in part"}}, "agreement_of_the_functionals": {"formation_energies_of_one_sign": "3 of 3"}, "run_times": ["r²SCAN relaxation in our DFT code, 11 runs (288 to 289 atoms): 153 to 2,272 s each on 16 vCPUs (AMD EPYC, Intel Xeon, Intel Xeon 6975P-C).", "search of the defect's forms with the learned potential PET-MAD, 2 runs (288 atoms): 200 to 313 s each on 16 vCPUs (AMD EPYC).", "r²SCAN single point with a search for lower states in our DFT code, 4 runs (288 to 289 atoms): 189 to 1,127 s each on 32 vCPUs (AMD EPYC, AMD EPYC 9755, Intel Xeon).", "r²SCAN rough single points on the proposed forms in our DFT code, 2 runs (288 atoms): 95 to 124 s each on 16 vCPUs (AMD EPYC, Intel Xeon).", "relaxations with a learned potential, and not DFT, 6 runs (288 atoms): 7 to 21 s each on one shared H100.", "HSE06 relaxation in our DFT code, 6 runs (288 to 289 atoms): 386 to 4,988 s each on 32 vCPUs (AMD EPYC, Intel Xeon).", "HSE06 single point with a search for lower states in our DFT code (289 atoms): 1,316 s on 32 vCPUs (AMD EPYC).", "HSE06 relaxation in our DFT code, 4 runs (288 to 577 atoms): 23 to 215 s each on one H100.", "HSE06 single point with a search for lower states in our DFT code, 6 runs (288 atoms): 64 to 223 s each on one H100.", "HISS single point with a search for lower states in our DFT code, 3 runs (288 atoms): 89 to 97 s each on one H100.", "HISS single point with a search for lower states in our DFT code (289 atoms): 1,552 s on 32 vCPUs (AMD EPYC).", "TASK single point with a search for lower states in our DFT code, 3 runs (288 atoms): 21 to 33 s each on one H100.", "TASK single point with a search for lower states in our DFT code (289 atoms): 173 s on 32 vCPUs (AMD EPYC).", "r²SCAN relaxation in our DFT code (289 atoms): 16 s on one H100.", "HSE06 relaxation in our DFT code (578 atoms): 70 s on one H200."]}